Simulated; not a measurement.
{"formula": "Pd6AuBi3", "space_group": "C2/m", "property": "Bader charges", "method": {"name": "r²SCAN, with Bader's analysis of the density", "program": "our DFT code", "known_error": "In our tests on over 100 crystals, our DFT code's and VASP's mean charges of an element differed by 0.01 e in the median, and by about 0.3 e at most, in perchlorates, where our DFT code's match a calculation with all the electrons."}, "notes": ["A Bader charge is not an oxidation state: in a salt it's usually smaller, and in an alloy it also counts how the atoms share the space.", "Our own script averages the atoms' charges, and gives any maximum of the density on a bond between two like atoms of a non-metal or metalloid to those atoms.", "Electrons between the atoms, as in an electride, count as an atom's unless the density has a maximum there.", "The values leave out spin–orbit coupling."], "structure": {"cell": {"a": 14.296, "b": 5.869, "c": 4.734, "beta": 92.08}, "sites": [["Pd", "4i", 0.3187, 0, 0.2483], ["Pd", "8j", 0.1408, 0.2536, 0.2439], ["Au", "2a", 0, 0, 0], ["Bi", "2d", 0, 0.5, 0.5], ["Bi", "4i", 0.1839, 0, 0.741]], "relaxed_in": "r²SCAN", "starting_structure": "a calculated one from the Alexandria database"}, "values": {"mean_charges_e": {"Pd": -0.24, "Au": -0.33, "Bi": 0.6}, "mean_basin_volumes_Å3": {"Pd": 17.9, "Au": 24.5, "Bi": 22.2}}, "ground_state": {"method": "r²SCAN", "program": "our DFT code", "energy_above_hull_meV_per_atom": 92, "magnetic_order": "none"}, "run_times": {"this_property": ["Our DFT code, r²SCAN single point with Bader charges (10 atoms, 480 k-points): 13 s on 16 vCPUs (AMD EPYC)."]}}